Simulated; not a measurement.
{"formula": "Ca2YAg3", "space_group": "P4/mmm", "property": "electric field gradients and quadrupole couplings", "method": {"name": "r²SCAN", "program": "dft", "known_error": "In our tests on 74 crystals, 83 quadrupole couplings of various elements lay typically 10% from the measured ones, and within 25% four times in five, though small ones can be far off."}, "notes": ["The gradients are for atoms at rest. Vzz is the tensor's principal value of largest size. A coupling is the size of eQVzz/h, for the isotope's tabulated quadrupole moment Q (Stone, IAEA, INDC(NDS)-0833, 2021). A site's number counts its element's sites in the structure's order."], "caution": "Some of these results are doubtful; see the notes after them.", "structure": {"cell": {"a": 3.666, "c": 11.009}, "sites": [["Ca", "2g", 0, 0, 0.3308], ["Y", "1a", 0, 0, 0], ["Ag", "1d", 0.5, 0.5, 0.5], ["Ag", "2h", 0.5, 0.5, 0.1524]], "relaxed_in": "r²SCAN", "starting_structure": "a calculated one from the Alexandria database"}, "values": {"sites": {"Ca": {"Vzz_1e21_V_per_m2": -0.55, "asymmetry": 0.0, "Vzz_axis": "along c", "isotope": "43Ca", "quadrupole_coupling_size_MHz": 0.542, "highest_NQR_line_MHz": 0.116}, "Y": {"Vzz_1e21_V_per_m2": 1.61, "asymmetry": 0.0}, "Ag1": {"Vzz_1e21_V_per_m2": 1.62, "asymmetry": 0.0}, "Ag2": {"Vzz_1e21_V_per_m2": -1.17, "asymmetry": 0.0}}}, "ground_state": {"method": "r²SCAN", "program": "dft", "energy_above_hull_meV_per_atom": 21, "magnetic_order": "none"}, "notes_on_the_results": {"notes": ["At Y, Ag1 and Ag2, a coarser mesh of k-points may change the gradient by up to a quarter, or by 0.04 × 10²¹ V/m² where it is small."]}, "run_times": {"this_property": ["r²SCAN single point with electric field gradients (6 atoms, 2,560 k-points): 10 s on 16 vCPUs (AMD EPYC).", "r²SCAN single point with electric field gradients (6 atoms, 1,152 k-points): 22 s on 4 vCPUs (AMD EPYC).", "Together these used 4.1 vCPU-minutes."]}}